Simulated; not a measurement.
{"property": "migration barrier of a dopant or an impurity", "host": "Sc2O3", "host_structure": "bixbyite", "guest": "Ta", "defect": "interstitial Ta", "charge": 2, "unpaired_electrons": 3, "choice_of_charge": "A rough first look in r²SCAN tried the charges +5, +4, +3 and +2. This one was taken as the lowest of those over part of the gap. It needn't be the stable one at a given Fermi level.", "definition": "The highest point of the lowest path that was found on which the guest can travel without end in at least one direction, counted from the defect's lowest form (a form is a relaxed local minimum), at a fixed charge and spin. As for diffusion in equilibrium, the path needn't pass through that form, though a guest that starts there has to get out of it first. The guest may take a host atom's site while that atom stays beside it (within 3.3 Å for the lowest form, unless the path has a lower one, and about 4.7 Å on the way, or 0.3 Å more in the larger cell). It leaves out the energy to form the defect, and any trapping at others.", "method": "Plane-wave PAW DFT in our DFT code, on the host's r²SCAN lattice, with the supercell fixed and all atoms free. Forms were relaxed from many starts and joined by climbing-image elastic bands, in r²SCAN at 420 eV, in 80 sites with one mean-value k-point. The search then went on from its low forms and hops in 320 sites with the Γ point. In all it took 302 relaxations and 225 bands in r²SCAN. r²SCAN's barrier is from single points on the deciding structures, at 520 eV with one mean-value k-point. HSE06's adds to each of those the change from r²SCAN to HSE06 in the 80-site cell, where both relaxed the forms and the bands. HSE06 had no search of its own. The number of unpaired electrons was held, and a path on which it changes could be lower. A charged cell has a uniform background, and no correction, which would nearly cancel in a barrier. There is no zero-point, thermal, spin–orbit or added dispersion term.", "known_errors": "Against measured barriers of interstitials, r²SCAN missed 13 in covalent semiconductors, mostly silicon, by 0.11 eV on average (at worst 0.75 too low); 5 of H, Li and He in TiO₂, SnO₂ and In₂O₃ by 0.42 eV on average (at worst 1.15 too low); and 10 loosely measured ones, most in nitrides, by 0.43 eV on average (at worst 1.15 too low). HSE06 did about as well. None was of a halogen or in HfO₂, ZrO₂ or Al₂O₃, and a measured barrier can include trapping or be along a harder direction. The search can miss a lower form or path. A second one, with other random starts and twice the effort, moved 3 of 97 barriers by over 0.1 eV. VASP, on the same structures, came within 0.02 eV of 18 r²SCAN barriers of closed-shell defects in hosts with a gap, on average, and 0.11 at worst.", "doubts": ["Some of these results are doubtful; see the notes after them."], "migration_barrier_eV": {"r2SCAN": 2.18, "HSE06": 2.29}, "r2SCAN_barrier_is_for_travel": "in all three dimensions", "directions": {"about": "These are r²SCAN's as relaxed, and those by extent count from form A. Directions and planes are in the conventional cell, and stand for their equivalents, which together may span more dimensions than one path does. All but the lowest had a lighter search, and so are upper bounds.", "r2SCAN_barriers_by_extent_of_travel_eV": {"in all three dimensions": 2.18}}, "path": {"about": "Structures and energies here are r²SCAN's as relaxed, before the final single points, and energies count from form A. A letter stands for all of a form's copies by symmetry, and a hop may be taken either way. Up to five of the lowest forms are listed, with those on the path. Other atoms than those named may lie well off their sites.", "forms": {"A": {"r2SCAN_energy_eV": 0.0, "is": "Ta between the sites. Nearest to the guest are 6 O at 2.12 to 2.18 Å and 4 Sc at 2.62 to 2.65 Å."}, "B": {"r2SCAN_energy_eV": 0.13, "is": "Ta between the sites. Nearest to the guest are 6 O at 2.14 Å."}, "C": {"r2SCAN_energy_eV": 0.84, "is": "Ta 0.4 Å from a site of Sc, with a displaced Sc atom 2.5 Å from it. Nearest to the guest are 3 O at 2.02 Å, 3 O at 2.35 Å and 1 Sc at 2.45 Å."}, "D": {"r2SCAN_energy_eV": 0.9, "is": "Ta 0.3 Å from a site of Sc, with a displaced Sc atom 2.7 Å from it. Nearest to the guest are 6 O at 1.99 to 2.35 Å."}, "E": {"r2SCAN_energy_eV": 0.95, "is": "Ta on a site of Sc, with a displaced Sc atom 2.6 Å from it. Nearest to the guest are 6 O at 2.00 to 2.25 Å."}, "F": {"r2SCAN_energy_eV": 1.9, "is": "Ta 0.6 Å from a site of Sc, with a displaced Sc atom 2.5 Å from it. Nearest to the guest are 3 O at 1.92 to 2.04 Å and 1 O at 2.31 Å."}}, "hops": [{"hop": 1, "between": ["A", "F"], "largest_moves": "Sc by 1.9 Å and Ta by 1.8 Å", "r2SCAN_energies_along_it_eV": [0.0, 0.75, 1.74, 2.08, 1.98, 1.88, 1.9]}, {"hop": 2, "between": ["F", "F"], "largest_moves": "Ta by 0.7 Å", "r2SCAN_energies_along_it_eV": [1.9, 1.95, 2.18, 1.94, 1.9], "is_the_highest": true, "its_moments_or_occupations_change_on_the_way": true}], "a_sequence_of_hops_that_repeats": [1, 2, 1], "at_the_highest_saddle": "Nearest to the guest are 4 O at 1.95 to 2.14 Å and 2 O at 2.35 Å."}, "other_spins_with_energies_over_this_lowest_form": [{"unpaired_electrons": 1, "lowest_form_eV": {"r2SCAN": 0.21, "HSE06": 0.22}, "top_of_its_path_eV": {"r2SCAN": 2.02, "HSE06": 2.12}}], "r2SCAN_as_relaxed_by_sites_in_the_supercell_eV": {"80": 2.12, "320": 2.18, "80, for the larger cell's form and saddle": 2.1}, "structures": {"about": "The cells are the host's r²SCAN ones. The atoms are those within 4.5 Å of the guest, in Å from it, as r²SCAN relaxed them. The saddle needn't lie beside the lowest form.", "space_group": "Ia-3 (206)", "conventional_cell_ang": [[9.835, 0.0, 0.0], [0.0, 9.835, 0.0], [0.0, 0.0, 9.835]], "supercell_ang": [[-9.835, 9.835, 9.835], [9.835, -9.835, 9.835], [9.835, 9.835, -9.835]], "lowest_form": ["Ta 0.00 0.00 0.00", "O 0.07 0.14 2.12", "O -2.12 0.07 -0.14", "O 0.14 -2.12 -0.07", "O 0.05 2.16 0.26", "O -0.26 0.05 -2.16", "O 2.16 -0.26 -0.05", "Sc -1.51 -1.51 1.51", "Sc -1.38 1.79 -1.38", "Sc 1.38 -1.38 -1.79", "Sc 1.79 1.38 1.38", "O 2.79 2.42 -0.13", "O 0.13 2.79 -2.42", "O 2.42 0.13 -2.79", "O -0.25 -2.57 2.68", "O -2.57 -2.68 0.25", "O -2.68 -0.25 2.57", "Sc 1.26 -1.23 3.35", "Sc -3.35 1.26 1.23", "Sc -1.23 -3.35 -1.26", "O 2.79 0.10 2.65", "O -2.65 2.79 -0.10", "O 0.10 -2.65 -2.79", "Sc 3.70 0.90 -1.26", "Sc 1.26 3.70 -0.90", "Sc 0.90 1.26 -3.70", "Sc -1.23 0.90 3.71", "Sc 0.90 -3.71 1.23", "Sc -3.71 -1.23 -0.90", "Sc -1.23 3.70 1.24", "Sc 3.70 -1.24 1.23", "Sc -1.24 -1.23 -3.70", "O 2.40 -2.60 2.15", "O -2.15 2.40 2.60", "O -2.60 -2.15 -2.40"], "highest_saddle": ["Ta 0.00 0.00 0.00", "O 0.91 -1.30 -1.14", "O -0.91 -1.30 1.14", "O -1.18 1.07 -1.43", "O 1.18 1.07 1.43", "O 1.40 1.47 -1.19", "O -1.40 1.47 1.19", "Sc 0.00 2.49 0.00", "Sc 2.14 -0.04 -2.51", "Sc -2.14 -0.04 2.51", "Sc -2.49 -2.54 0.35", "Sc 2.49 -2.54 -0.35", "Sc -0.01 2.39 -2.71", "Sc 0.01 2.39 2.72", "Sc 0.01 -2.58 -2.54", "Sc -0.01 -2.58 2.54", "Sc -2.68 2.42 -0.37", "Sc 2.68 2.42 0.37", "Sc -2.81 -0.07 -2.47", "Sc 2.81 -0.07 2.47", "O -1.27 -1.10 -3.39", "O 1.27 -1.10 3.39", "O 1.38 -3.43 1.18", "O -1.38 -3.44 -1.18", "O -3.53 -1.56 -1.17", "O 3.53 -1.56 1.17", "O 3.60 -1.11 -1.52", "O -3.60 -1.11 1.52", "O -0.99 3.84 -1.06", "O 0.99 3.84 1.06", "O 0.98 1.12 -3.93", "O -0.98 1.12 3.93", "O -4.01 1.11 -1.11", "O 4.01 1.11 1.11", "O 1.40 -1.56 -3.77", "O -1.40 -1.56 3.77", "O 1.30 -3.92 -1.52", "O -1.30 -3.92 1.52"]}, "notes_on_the_results": {"doubts": ["If the spin changes on the way, to 1 unpaired electrons, the barrier in r²SCAN could be as low as 2.02 eV. The crossing between the spins wasn't calculated.", "If the spin changes on the way, to 1 unpaired electrons, the barrier in HSE06 could be as low as 2.12 eV. The crossing between the spins wasn't calculated."]}, "warnings_in_any_run_including_those_set_aside": {"cutoff_below_recommended": "The cutoff of 420 eV is below the recommended 500 eV.", "changed_orbitals": "An atom's p, d or f electrons moved to other orbitals or atoms between two SCF runs.", "changed_spin": "The magnetic moment of an atom or the cell changed by 0.2 Bohr magnetons between two SCF runs.", "neb_electronic_states": "The barrier may be based on energies from two different electronic states.", "neb_end_point": "The last end point is at least 0.078 eV higher than another geometry on the same side of the energy maximum, so the barrier from this end point is underestimated.", "lost_moment": "An atom or the cell lost its initial magnetic moment."}, "run_times": ["a first look at one charge, with several r²SCAN relaxations side by side, in our DFT code (81 atoms): 554 s on 16 vCPUs (AMD EPYC).", "a stretch of the search, which is many r²SCAN relaxations and elastic bands, in our DFT code, 8 runs (81 atoms): 2,213 to 8,352 s each on 16 vCPUs (AMD EPYC).", "r²SCAN single point, in our DFT code, 6 runs (81 atoms): 19 to 28 s each on 16 vCPUs (AMD EPYC, Intel Xeon).", "a stretch of the search, which is many r²SCAN relaxations and elastic bands, in our DFT code, 8 runs (81 to 321 atoms): 2,094 to 8,599 s each on 32 vCPUs (AMD EPYC).", "r²SCAN single point, at the higher cutoff and on the finer mesh, in our DFT code, 10 runs (321 atoms): 266 to 388 s each on 16 vCPUs (AMD EPYC).", "relaxations in r²SCAN and then in HSE06, in our DFT code, 5 runs (81 atoms): 147 to 489 s each on 16 vCPUs (AMD EPYC).", "elastic bands in r²SCAN and then in HSE06, with their ends' relaxations, in our DFT code, 5 runs (81 atoms): 1,405 to 3,086 s each on 16 vCPUs (AMD EPYC).", "HSE06 single point, in our DFT code, 2 runs (81 atoms): 109 to 128 s each on 16 vCPUs (AMD EPYC)."]}